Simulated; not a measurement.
{"formula": "K3OsBr2F6", "space_group": "C2/m", "property": "orbital make-up of the electronic states", "method": {"name": "r²SCAN, with Löwdin's projections of the states", "program": "our DFT code", "known_error": "In our tests on 61 crystals, our DFT code and VASP agreed within 0.05 eV on a centre and 1 point on a share nine times in ten, but another choice of orbitals often changes a share by 10 to 60% of itself, and typically moves a centre by 0.1 eV, or by 0.3 for an early metal's d and 0.7 for a metal's p."}, "notes": ["Our DFT code projects the states on free atoms' orbitals, made orthogonal by Löwdin's method, and our own script averages over energy, so counts and shares are approximate.", "A shell's centre is the mean energy of the middle 80% of its filled states, over all its element's atoms, and its marks are the means around their 10% and 90% points. Its count includes its share of the bonds, so a formally empty shell has one too.", "What a shell has below the lowest energy that is counted, as in the 2s bands of N, O and F, is left out, so its count can be short.", "Energies are from the valence-band top, and states are counted down to −12 eV, or −17 for K 3p. A shell may have gaps between its marks, so its centre is a mean and needn't be a level. Weight in a distant band can pull a mark far out, and the centre too.", "The shares of the highest filled and the lowest empty state are means over any states that are degenerate with them. Those within 0.3 eV can differ, since a flatter band nearby can outweigh that state.", "The rest of the states lies in shells that aren't named, such as most elements' outer s, or in no orbital, as between the atoms. Most metals' empty p shells aren't projected on, so their neighbours' counts and shares take in part of that weight.", "These states are calculated without spin–orbit coupling, which would split Br 4p and Os 5d.", "The remaining notes are on the crystal's structure and ground state.", "With spin–orbit coupling a gap in r²SCAN is usually too narrow, so it needn't be nearer the real one than the gap without.", "The magnetic orders were compared without spin–orbit coupling, which is strong on Os, and can change which is lowest.", "r²SCAN can choose the wrong magnetic order, or give one to a crystal that really has none."], "caution": "The crystal's structure or ground state is in some doubt; see the notes after the results.", "values": {"filled_shells": {"K 3p": {"electrons_per_atom": 6.0, "centre_eV": -12.07, "lower_mark_eV": -12.3, "upper_mark_eV": -11.8}, "Os 5d": {"electrons_per_atom": 4.9, "centre_eV": -5.24, "lower_mark_eV": -7.7, "upper_mark_eV": -1.0}, "Br 4p": {"electrons_per_atom": 5.8, "centre_eV": -0.6, "lower_mark_eV": -0.9, "upper_mark_eV": -0.2}, "F 2p": {"electrons_per_atom": 5.5, "centre_eV": -4.82, "lower_mark_eV": -7.2, "upper_mark_eV": -3.3}}, "shares_within_0.3_eV_of_the_valence_band_top_percent": {"Br 4p": 98, "the rest": 1}, "shares_within_0.3_eV_of_the_conduction_band_bottom_percent": {"Os 5d": 70, "F 2p": 28, "the rest": 2}, "shares_of_the_highest_filled_state_percent": {"Br 4p": 99, "the rest": 1}, "shares_of_the_lowest_empty_state_percent": {"Os 5d": 70, "F 2p": 28, "the rest": 2}}, "structure": {"cell": {"a": 15.788, "b": 7.657, "c": 4.977, "beta": 93.73}, "sites": [["K", "2a", 0, 0, 0], ["K", "4f", 0.25, 0.25, 0.5], ["Os", "2d", 0, 0.5, 0.5], ["Br", "4i", 0.1973, 0, 0.9955], ["F", "4i", 0.3857, 0, 0.5983], ["F", "8j", 0.0296, 0.3204, 0.7482]], "relaxed_in": "r²SCAN", "starting_structure": "a calculated one from the Alexandria database"}, "ground_state": {"method": "r²SCAN", "program": "our DFT code", "energy_above_hull_meV_per_atom": 63, "magnetic_order": "antiferromagnetic"}, "notes_on_the_results": {"notes": ["The highest energy at which K 3p holds most of the states is −11.55 eV, and the next band begins 3.70 eV above that.", "The remaining notes are on the crystal's structure and ground state.", "Without a U, the gap in r²SCAN of a compound with moments on an open d shell can be several times too narrow."]}, "run_times": {"this_property": ["Our DFT code, r²SCAN single point with density of states (24 atoms, 48 k-points, 384-point k-mesh for the density of states, spin-polarised): 2.4 min on 16 vCPUs (Intel Xeon)."]}}